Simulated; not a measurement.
{"formula": "Rb5LiSb2", "space_group": "P6_3/mmc", "property": "relaxed structure and formation energy", "method": {"name": "r²SCAN+rVV10", "program": "dft"}, "notes": ["A learned potential took the relaxation's first steps, and DFT finished it. No distortion of lower symmetry was looked for, except any that an order of spins or orbitals brings, so the crystal may be unstable against one.", "The values with spin–orbit coupling rest on a further run, with no atom moved. All the others leave it out.", "The hull is built from a list of measured and predicted phases of these elements, in the same method. Most of those were relaxed by a learned potential and then loosely by DFT, which in a few left the potential's cell as it was.", "A label such as Rb1 counts that element's sites, in the structure's order.", "The formation energy is relative to bcc Rb, bcc Li and rhombohedral Sb.", "Our list of phases has no other structure of this formula, so none was compared.", "Without spin–orbit coupling, a narrow gap in r²SCAN+rVV10 of a compound of Sb, Te, Hg or Tl can be too wide as well as too narrow."], "caution": "Some of these results are doubtful; see the notes after them.", "structure": {"cell": {"a": 6.289, "c": 20.886}, "sites": [["Rb", "2c", "1/3", "2/3", 0.25], ["Rb", "4e", 0, 0, 0.1357], ["Rb", "4f", "1/3", "2/3", 0.052], ["Li", "2d", "1/3", "2/3", 0.75], ["Sb", "4f", "1/3", "2/3", 0.6248]], "relaxed_in": "r²SCAN+rVV10", "before_relaxation": {"source": "a calculated one from the Alexandria database", "space_group": "P6_3/mmc", "cell": {"a": 6.383, "c": 21.296}, "sites": [["Rb", "2c", "1/3", "2/3", 0.25], ["Rb", "4e", 0, 0, 0.1382], ["Rb", "4f", "1/3", "2/3", 0.0506], ["Li", "2d", "1/3", "2/3", 0.75], ["Sb", "4f", "1/3", "2/3", 0.6253]]}}, "values": {"formation_energy_eV_per_atom": -0.541, "energy_above_hull_meV_per_atom": 18, "cohesive_energy_eV_per_atom": 1.96, "band_gap_eV": 0.58, "gap_is_direct": false, "least_direct_gap_eV": 0.73, "density_g_per_cm3": 3.15, "volume_Å3_per_atom": 44.71, "magnetic_order": "none", "formation_energy_with_spin_orbit_eV_per_atom": -0.542, "band_gap_with_spin_orbit_eV": 0.55, "least_direct_gap_with_spin_orbit_eV": 0.59, "dimensions_of_bonding": 3, "is_polar": false, "nearest_neighbours_Å": {"Li–Sb": 2.61, "Rb–Li": 3.63, "Rb–Sb": 3.64}, "neighbours": {"Rb1": "3 Li at 3.63 Å and 8 Rb (2 at 4.14 and 6 at 4.35 Å)", "Rb2": "3 Sb at 3.64 Å, 6 Rb (3 at 4.03 and 3 at 4.35 Å) and 3 Li at 4.35 Å", "Rb3": "4 Sb (1 at 3.69 and 3 at 3.94 Å) and 7 Rb (3 at 4.03, 1 at 4.14 and 3 at 4.23 Å)", "Li": "2 Sb at 2.61 Å (180° apart) and 9 Rb (3 at 3.63 and 6 at 4.35 Å)", "Sb": "1 Li at 2.61 Å and 7 Rb (3 at 3.64, 1 at 3.69 and 3 at 3.94 Å) [3 more Rb at 4.47 Å]"}, "lowest_mixture_of_other_formulas": [{"formula": "Rb3Sb", "space_group": "Fm-3m", "share_of_atoms": 0.75, "formation_energy_eV_per_atom": -0.517, "structure_is_from": "the Materials Project"}, {"formula": "RbLi2Sb", "space_group": "Pmmn", "share_of_atoms": 0.25, "formation_energy_eV_per_atom": -0.684, "structure_is_from": "OQMD"}], "energy_above_that_mixture_meV_per_atom": 18}, "notes_on_the_results": {"notes": ["With a gap as narrow as this crystal's, r²SCAN+rVV10 can put the wrong valley lowest, as it does in Ge.", "The relaxed crystal is itself among the listed phases, one from Alexandria.", "No moments survive from a start with parallel spins.", "The band gap is indirect, from M to Γ. The least direct gap lies at Γ."], "on_the_method": {"known_error": "On compounds with a large volume per atom in our tests, it missed measured formation enthalpies by 0.06 eV per atom and volumes by 1.7% on average. Its competing phases and elements may have used any of our builds. Put on one zero, their energies agreed within 0.13 meV per atom in nine of ten, but about one magnetic run in fifty ended in another state."}}, "run_times": {"relaxation_and_ground_state": ["The learned potential PET-MAD, first guess at the structure, which DFT may not use (16 atoms): 15 s on 4 vCPUs (AMD EPYC).", "r²SCAN+rVV10 single point, 2 runs (16 atoms, 32 k-points): 23 s and 38 s (spin-polarised) on 4 vCPUs (Intel Xeon).", "r²SCAN+rVV10 relaxation, 2 runs (16 atoms): 12 s (50 k-points, 6 steps) and 15 s (72 k-points, 2 steps) on 16 vCPUs.", "r²SCAN+rVV10 single point with band energies, 2 runs (16 atoms, 50 k-points): 11 s (bands at 44 k-points) and 14 s (bands at 18 k-points) on 16 vCPUs.", "r²SCAN+rVV10+SOC single point with band energies (16 atoms, 32 k-points, bands at 7 k-points): 24 s on 16 vCPUs (Intel Xeon).", "Together these used 25 vCPU-minutes."]}}